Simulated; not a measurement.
{"formula": "SrZrTeO6", "space_group": "P312", "property": "Raman spectrum", "method": {"name": "harmonic modes at Γ, from force constants, Born charges and Raman tensors by perturbation theory in r²SCAN, with Placzek's formula for a powder's areas at 532 nm and 300 K, off resonance", "program": "The DFT code, with our own scripts for the modes, their symmetries and their areas", "known_error": "In our tests on 40 insulators, half of 110 measured Raman lines were met within 1.4%, and nine in ten within 7%; the line of largest area was the one that is measured strongest in 8 of 10 crystals (whose spectra we took from memory), and no efficiency was set against a measured one."}, "notes": ["Strongest means of largest area. Widths aren't calculated, and a narrow line may stand taller.", "Only a few kinds of bond are examined in naming a mode's motion, so it may also stretch others.", "Stability away from Γ wasn't calculated.", "The values leave out spin–orbit coupling.", "The remaining notes are on the crystal's structure and ground state.", "The gap in r²SCAN is typically 20 to 30% too narrow, by our tests."], "values": {"lines_allowed_by_symmetry": 11, "strongest_line_cm-1": 688, "strongest_line_percent_of_area": 41, "strongest_line_efficiency_1e-9_per_cm_per_sr": 200, "total_efficiency_1e-9_per_cm_per_sr": 480, "lines": [{"frequency_cm-1": 128, "symmetry": "E", "area_percent_of_strongest": 4, "kinetic_energy_and_motion": "Sr 78%"}, {"frequency_cm-1": 205, "symmetry": "E", "area_percent_of_strongest": 15, "kinetic_energy_and_motion": "O 93%"}, {"frequency_cm-1": 285, "symmetry": "E", "area_percent_of_strongest": 1, "kinetic_energy_and_motion": "Zr 53%, O 40%"}, {"frequency_cm-1": 306, "symmetry": "A1", "area_percent_of_strongest": 5, "kinetic_energy_and_motion": "O 100%"}, {"frequency_cm-1": 332, "symmetry": "E", "area_percent_of_strongest": 8, "kinetic_energy_and_motion": "O 60%, Te 33%"}, {"frequency_cm-1": 442, "symmetry": "E", "area_percent_of_strongest": 13, "kinetic_energy_and_motion": "O 88%"}, {"frequency_cm-1": 498, "symmetry": "E", "area_percent_of_strongest": 30, "kinetic_energy_and_motion": "O 97%"}, {"frequency_cm-1": 554, "symmetry": "E", "area_percent_of_strongest": 3, "kinetic_energy_and_motion": "O 97%; stretches Te–O"}, {"frequency_cm-1": 638, "symmetry": "A1", "area_percent_of_strongest": 61, "kinetic_energy_and_motion": "O 100%"}, {"frequency_cm-1": 644, "symmetry": "E", "area_percent_of_strongest": 6, "kinetic_energy_and_motion": "O 92%; stretches Te–O"}, {"frequency_cm-1": 688, "symmetry": "A1", "area_percent_of_strongest": 100, "kinetic_energy_and_motion": "O 100%; stretches Te–O"}], "optical_modes_by_where_symmetry_allows_them": {"Raman": "3A1", "infrared": "5A2", "Raman and infrared": "8E"}, "mean_electronic_permittivity": 3.41}, "structure": {"cell": {"a": 5.414, "c": 5.272}, "sites": [["Sr", "1a", 0, 0, 0], ["Zr", "1d", "1/3", "2/3", 0.5], ["Te", "1f", "2/3", "1/3", 0.5], ["O", "6l", 0.3885, 0.0238, 0.7062]], "relaxed_in": "r²SCAN", "starting_structure": "a calculated one, made by putting other elements into a structure from the Materials Project or the Crystallography Open Database and relaxing it with the learned potential PET-OMat"}, "ground_state": {"method": "r²SCAN", "program": "dft", "energy_above_hull_meV_per_atom": 25, "magnetic_order": "none"}, "notes_on_the_results": {"notes": ["In the vibration at 688 cm⁻¹, with the largest move of an atom taken as 0.1 Å, the first-order changes of length include +0.10 Å for Te–O (1.93 Å long), −0.05 Å for Zr–O (2.11 Å long) and −0.04 Å for Sr–O (2.56 Å long).", "Polar modes are given at their transverse frequencies, with only the Raman area that is scattered within about 15 cm⁻¹ of those. Their longitudinal and oblique waves scatter at other frequencies, up to 719 cm⁻¹, and are left out of the lines, the total and the shares."]}, "run_times": {"this_property": ["r²SCAN DFPT Γ-point phonons, permittivity and Born charges with their ground state (9 atoms, 81 k-points, further k-points of its own for the field's response): 53 s on 4 vCPUs (Intel Xeon Platinum 8259CL).", "r²SCAN DFPT Raman tensors and χ⁽²⁾ with their ground state (9 atoms, 3×3×3 k-mesh, 4×4×4 k-mesh for the density and further k-points of its own for the field's response): 43 s on 16 vCPUs (Intel Xeon).", "Together these used 15 vCPU-minutes."]}}